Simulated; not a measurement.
{"formula": "GaP3O9", "space_group": "Cc", "property": "refractive index and optical absorption", "method": {"name": "r²SCAN by independent particles, moved to HSE06's gap, without excitons, local fields, phonons or spin–orbit coupling", "program": "dft", "known_error": "In our tests on 54 crystals with direct gaps over 1.2 eV, it missed the refractive index measured below the gap by 3% on average, while Abbe numbers were about a quarter too high, and absorption near the edge was often only half the measured."}, "notes": ["The onsets share the error of HSE06's gap. In our tests on 19 crystals other than halides to which it gave over 6 eV, HSE06 missed the measured gap, mostly an edge of absorption, by 0.65 eV on average, and was usually too narrow.", "The remaining notes are on the crystal's structure and ground state.", "The gap in r²SCAN is typically 20 to 30% too narrow, by our tests."], "structure": {"cell": {"a": 13.024, "b": 18.955, "c": 9.331, "beta": 126.84}, "sites": [["Ga", "4a", 0, 0.0791, 0], ["Ga", "4a", 0.0023, 0.411, 0.0039], ["Ga", "4a", 0.4806, 0.2561, 0.9679], ["P", "4a", 0.1256, 0.1951, 0.3029], ["P", "4a", 0.1276, 0.1362, 0.8103], ["P", "4a", 0.1428, 0.4729, 0.8371], ["P", "4a", 0.2249, 0.3532, 0.711], ["P", "4a", 0.2507, 0.3156, 0.2543], ["P", "4a", 0.2661, 0.0181, 0.7755], ["P", "4a", 0.3501, 0.1379, 0.6574], ["P", "4a", 0.3536, 0.1987, 0.1548], ["P", "4a", 0.3668, 0.469, 0.681], ["O", "4a", 0.0128, 0.2113, 0.3006], ["O", "4a", 0.0252, 0.1098, 0.8225], ["O", "4a", 0.0448, 0.4652, 0.8701], ["O", "4a", 0.0864, 0.169, 0.6386], ["O", "4a", 0.0961, 0.1626, 0.1364], ["O", "4a", 0.1256, 0.4684, 0.2191], ["O", "4a", 0.1291, 0.3057, 0.5634], ["O", "4a", 0.132, 0.3392, 0.0786], ["O", "4a", 0.1503, 0.4003, 0.761], ["O", "4a", 0.1537, 0.0187, 0.1186], ["O", "4a", 0.215, 0.2621, 0.3508], ["O", "4a", 0.2171, 0.1441, 0.4654], ["O", "4a", 0.2169, 0.1904, 0.9673], ["O", "4a", 0.2259, 0.0745, 0.8594], ["O", "4a", 0.2677, 0.4062, 0.6226], ["O", "4a", 0.2816, 0.476, 0.0242], ["O", "4a", 0.3347, 0.0615, 0.7096], ["O", "4a", 0.335, 0.2719, 0.2167], ["O", "4a", 0.3377, 0.3693, 0.3889], ["O", "4a", 0.3388, 0.3224, 0.8791], ["O", "4a", 0.3575, 0.1898, 0.783], ["O", "4a", 0.367, 0.0236, 0.4343], ["O", "4a", 0.3756, 0.1423, 0.2811], ["O", "4a", 0.4012, 0.4984, 0.8528], ["O", "4a", 0.4555, 0.21, 0.1304], ["O", "4a", 0.4575, 0.139, 0.6421], ["O", "4a", 0.4772, 0.4476, 0.6814]], "relaxed_in": "r²SCAN", "starting_structure": "a calculated one from the Materials Project"}, "values": {"refractive_index_at_long_wavelengths": 1.61, "electronic_permittivity": 2.58, "refractive_index_at_589_nm": 1.62, "refractive_index_at_589_nm_by_polarisation": {"along b": 1.61, "at 60° from a": 1.62, "at 23° from c": 1.63}, "birefringence_at_long_wavelengths": 0.015, "birefringence_at_589_nm": 0.016, "abbe_number": 84, "onset_of_direct_absorption_at_1_per_μm_eV": 7.9, "onset_above_band_gap_eV": 0.6, "onset_of_direct_absorption_at_10_per_μm_eV": 8.73, "direct_absorption_at_589_nm_per_μm": 0, "efficiency_of_an_ideal_solar_cell_0.5_μm_thick_by_direct_absorption_percent": 0.0}, "ground_state": {"method": "r²SCAN", "program": "dft", "energy_above_hull_meV_per_atom": 0, "magnetic_order": "none"}, "notes_on_the_results": {"notes": ["Every transition is moved up by 1.25 eV, which makes the least direct gap 7.29 eV, as in HSE06. That is also its band gap.", "The transition across r²SCAN's least direct gap, at Γ, is forbidden or nearly so: its Kane energy 2|p|²/m is under 0.01 eV. The first transition at that point whose mean Kane energy is 1 eV or more lies 1.38 eV higher.", "Direct absorption that is under 1 per μm, but can still matter in a thick piece, begins at the least direct gap of 7.29 eV.", "Some polarisation reaches 1 per μm at 7.59 eV, and at 8.15 eV all of them do, a spread of 0.56 eV. The first polarisation lies at 6° from a and the last along b, 90° apart.", "Up to 14 eV, the mean ε₂, smoothed by 0.1 eV, has a peak of 3.7 at 11.7 eV."]}, "run_times": {"this_property": ["HSE06 single point with band energies (78 atoms, 6 k-points, bands at 4 k-points): 1.8 min on 32 vCPUs (Intel Xeon).", "r²SCAN single point with independent-particle optics (78 atoms, 3×3×3 k-mesh, 468 bands, k·p interpolation between the k-points): 2.5 min on 16 vCPUs (AMD EPYC).", "r²SCAN single point with independent-particle optics (78 atoms, 3×3×3 k-mesh, 1 k-point for the optics, 146 empty bands): 89 s on 16 vCPUs (AMD EPYC).", "Together these used 2.0 vCPU-hours."]}}